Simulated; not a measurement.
{"series": "P in place of the C on the dangling bonds in a stack of SiO₂ on the polar faces of 4H-SiC", "what_changes": "the site", "about": "These values are gathered from the members' own records, and the series may have further members that aren't given here. A pair of members is compared in the methods that have both. The methods disagree on it if two put it in opposite orders, each by more than any stated margin, and it's otherwise too close to tell if one is within that margin. Signs are counted likewise. A percentage is null where the mean size is within the margin. Agreement between methods doesn't show that they're right.", "quantities": [{"quantity": "the energy that passivation takes up, in eV, with atoms exchanged with their elements and the Fermi level at mid-gap in 4H-SiC", "methods_and_checks": ["Plane-wave PAW DFT, with waves that fade out about a cutoff of 510 eV and end at 561, the one k-point (¼, ¼, ¼) and 0.01 eV of Gaussian smearing. The meta-GGA r²SCAN and the screened hybrid HSE06 each relaxed all the atoms, at a fixed lattice. The learned potential PET-MAD proposed the forms. Each defect is in its lowest held charge, and a group such as OH is whole unless a note says otherwise. A layer's band edges are calculated apart, in the same functional on a k-mesh, and lined up by the potential at its inner atoms. They are the bulk material's, and lack a thin layer's confinement, though a monolayer's are those of the lone sheet. A crystal's have r²SCAN's shift from spin–orbit coupling, which nothing else has, and a glass's lie in the tails of its bands. Against 10 measured activation energies of H₂'s reaction with dangling bonds and of the H's loss, with zero-point terms, HSE06 was 0.35 eV off on average (16% of their size). That missed our marks, but beat predicting no change between like cases. The others' mean misses were: HISS 0.36 eV (17%), r²SCAN 0.39 eV (18%). At the Si and Ge of a channel, its barriers counted from H₂ in the gas were on average 0.33 eV too low (21%), and its energies to free an H atom 0.48 eV too high (18%). Some of the measured barriers count from H₂ dissolved in the oxide, which could move that first error by 0.1 eV (6%) either way. Those are all in Si, SiGe, SiC or SiO₂, and no other material's, passivant's or step's energy was checked. r²SCAN's anharmonic X–H stretches were on average 2.6% from 12 measured ones, some of them on free surfaces. That failed our check, as it did no better between like cases than predicting no change. Against 10 measured levels of dangling bonds at Si and SiC under SiO₂, HSE06 was 0.58 eV off on average (28% of the gap). That failed our check, as it did no better between like cases than predicting no change. On Si its +1/0 levels were on average 0.31 eV too low (28%), and its 0/−1 levels 0.13 eV too high (12%). On SiC those of a C adatom over a second-layer C, which may not be the measured centre, were 2.01 eV too high (62%). On the hollow site, which was tried afterwards, its +1/0 level was 0.43 eV too low (13%), and its 0/−1 level 0.92 eV too high (28%). Against 46 measured levels of main-group defects in bulk crystals, placed in the middle of such stacks' channels, HSE06 gave a value for 43, and was 0.13 eV off on average (7% of the gap). That missed our marks, but beat predicting no change between like cases. Against 24 measured levels of transition metals placed likewise, HSE06 was 0.18 eV off on average (13% of the gap). That passed our check. Against 9 measured levels in insulators, which are less surely assigned, HSE06 gave a value for 7, and was 0.54 eV off on average (8% of the insulator's calculated gap), mostly too low. That missed our marks, but beat predicting no change between like cases. Against 36 measured valence offsets at insulators, HSE06 was 0.73 eV off on average (36% of their size), mostly too low. That missed our marks, but beat predicting no change between like cases. HSE06's isotropic hyperfine couplings were a median of 22% from 9 measured ones. That missed our marks, but beat predicting no change between like cases. For SiO₂ on the polar faces of 4H-SiC, the HSE06 barrier for holes from 4H-SiC into amorphous SiO₂, at its (0001) face, is 0.64 eV (23%) under the median of 4 laboratories' measurements, which span 1.1 eV. For SiO₂ on the polar faces of 4H-SiC, the HSE06 barrier for electrons from the valence edge of 4H-SiC into amorphous SiO₂, at its (0001) face, is 0.72 eV (12%) under one laboratory's measurement."], "members": [{"member": "a dangling bond on C, backed by three Si (a C adatom over a second-layer C), at H182, 0.4 Å into the amorphous SiO₂ from interface 1, the Si face, (0001), of 4H-SiC under SiO₂", "note": "At mid-gap HSE06 has the charge +1 when bare, and 0 with the passivant.", "HSE06": -2.4, "HISS": -2.4, "r²SCAN": -2.48}, {"member": "a dangling bond on C, backed by three Si, at H185, 1.0 Å into the 4H-SiC from interface 2, the C face, (000-1), of 4H-SiC under SiO₂", "HSE06": -1.07, "HISS": -1.05, "r²SCAN": -0.91}, {"member": "a dangling bond on C, backed by three Si, at H187, 0.9 Å into the 4H-SiC from interface 2, the C face, (000-1), of 4H-SiC under SiO₂", "HSE06": -1.11, "HISS": -1.09, "r²SCAN": -0.96}], "agreement": {"margin": 0.05, "all methods": {"on_each_member's_sign": {"agree": 3, "disagree": 0}, "on_each_pair's_order": {"agree": 2, "disagree": 0, "too_close_to_tell": 1}}, "HISS against HSE06": {"on_each_member's_sign": {"agree": 3, "disagree": 0}, "on_each_pair's_order": {"agree": 2, "disagree": 0, "too_close_to_tell": 1}, "mean_difference": 0.0133, "mean_absolute_difference_as_percent_of_the_mean_size": 0.9, "mean_absolute_difference_in_changes_between_members_as_percent_of_their_mean_size": 1.5}, "r²SCAN against HSE06": {"on_each_member's_sign": {"agree": 3, "disagree": 0}, "on_each_pair's_order": {"agree": 2, "disagree": 0, "too_close_to_tell": 1}, "mean_difference": 0.0767, "mean_absolute_difference_as_percent_of_the_mean_size": 8.5, "mean_absolute_difference_in_changes_between_members_as_percent_of_their_mean_size": 18.0}}}]}